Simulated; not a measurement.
{"formula": "Ni3S2", "space_group": "R32", "property": "surface energy and work function", "of": {"face": "(1 1 -2 0)", "terminations": ["half a plane of Ni, with 2 Ni at 0.67 Å beneath it as cut", "half a plane of Ni, with 2 S at 1.45 Å beneath it as cut"]}, "method": {"name": "r²SCAN on a slab", "program": "dft", "known_error": "In our r²SCAN tests, work functions were 0.2 eV too low on average and up to 0.7 (37 faces of 16 crystals), and five elements' mean surface energies within 21% of measurement; compounds' are untested."}, "notes": ["The slab has no spin, so any moment that Ni would take up at the face is left out.", "The surface stress is rough: in our test on one face of a metal, it went from 0.8 to 1.9 N/m with the mesh and the thickness.", "The cut leaves half of one plane on each side, and a face that ends in a whole plane can have very different values.", "The cut breaks 17.3 Ni–S (2.24 to 2.26 Å) and 8.6 Ni–Ni (2.48 to 2.51 Å) bonds per nm², for the two new faces together.", "The slab's two sides differ, so its energy and stress are their means, and any pair of numbers is in the order of the terminations.", "The slab is bare and stoichiometric. A learned potential (PET-OMat) chose its cut and starting positions, from which r²SCAN relaxed it, with its middle held. A reconstruction may have been missed, and no other thickness was tried."], "caution": "Some of these results are doubtful; see the notes after them.", "structure": {"cell": {"a": 5.676, "c": 7.06}, "sites": [["Ni", "9d", 0.7449, 0, 0], ["S", "6c", 0, 0, 0.2455]], "relaxed_in": "r²SCAN", "starting_structure": "a measured one from the Crystallography Open Database", "slab": {"atoms": 60, "thickness_A": 17.0, "surface_cell": {"a": 4.03, "b": 11.47, "gamma": 89.2}}}, "values": {"mean_surface_energy_J_per_m2": 1.19, "work_function_eV": [4.66, 4.46], "mean_tensile_surface_stress_averaged_over_directions_N_per_m": 0.1, "outer_atoms_move_out_from_slab_middle_A": [{"Ni": -1.1}, {"Ni": -0.17}]}, "ground_state": {"method": "r²SCAN", "program": "dft", "energy_above_hull_meV_per_atom": 0, "magnetic_order": "none"}, "notes_on_the_results": {"notes": ["Relaxing moves Ni atoms by up to 1.1 Å, so the values are of a face that has rearranged, and may no longer end as it was cut.", "Another cut of this face gives 1.12 J/m², as the mean of its two sides."]}, "run_times": {"this_property": ["The learned potential PET-OMat, first guess at the structure, which DFT may not use (5 atoms): 10 s on 4 vCPUs (AMD EPYC).", "The learned potential PET-OMat, screening and relaxations of candidate slabs, 3 runs (at most 112 atoms): from 63 s (1 face) to 5.0 min (12 faces) on 16 vCPUs (AMD EPYC), summing to 8.2 min.", "r²SCAN relaxation in a fixed cell, 6 runs (cell with vacuum): from 28 s (20 atoms, 81 k-points, 4 steps) to 2.9 min (60 atoms, 36 k-points, 6 steps) on 16 vCPUs (AMD EPYC), summing to 10 min.", "r²SCAN single point, 9 runs: from 33 s (20 atoms, 196 k-points, cell with vacuum) to 4.3 min (50 atoms, 70 k-points, cell with vacuum) on 16 vCPUs (AMD EPYC), summing to 14 min.", "r²SCAN single point, 3 runs (5 atoms): from 59 s (3,332 k-points) to 1.9 min (3,220 k-points) on 4 vCPUs (AMD EPYC), summing to 4.7 min.", "Together these used 8.8 vCPU-hours.", "These runs were for 6 cuts of its faces together."]}}